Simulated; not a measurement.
{"formula": "Na3CuSb3", "space_group": "C2/m", "property": "electric field gradients and quadrupole couplings", "method": {"name": "r²SCAN+rVV10", "program": "dft", "known_error": "In our tests on 74 crystals, 83 quadrupole couplings of various elements lay typically 10% from the measured ones, and within 25% four times in five, though small ones can be far off."}, "notes": ["The gradients are for atoms at rest. Vzz is the tensor's principal value of largest size. A coupling is the size of eQVzz/h, for the isotope's tabulated quadrupole moment Q (Stone, IAEA, INDC(NDS)-0833, 2021). A site's number counts its element's sites in the structure's order.", "Spin–orbit coupling is left out, which can move the gradients at and beside Sb. In our tests it moved some heavy elements' by next to nothing, and Bi's in Bi₂Se₃ by over half."], "caution": "Some of these results are doubtful; see the notes after them.", "structure": {"cell": {"a": 11.144, "b": 4.638, "c": 14.754, "beta": 110.53}, "sites": [["Na", "4i", 0.0237, 0, 0.3814], ["Na", "4i", 0.0906, 0, 0.9136], ["Na", "4i", 0.2494, 0, 0.233], ["Cu", "4i", 0.256, 0, 0.5974], ["Sb", "4i", 0.3617, 0, 0.4582], ["Sb", "4i", 0.3803, 0, 0.9222], ["Sb", "4i", 0.4538, 0, 0.7564]], "relaxed_in": "r²SCAN+rVV10", "starting_structure": "a calculated one from the Alexandria database"}, "values": {"sites": {"Na1": {"Vzz_1e21_V_per_m2": 0.36, "asymmetry": 0.36, "isotope": "23Na", "quadrupole_coupling_size_MHz": 0.915, "highest_NQR_line_MHz": 0.467}, "Na2": {"Vzz_1e21_V_per_m2": -0.28, "asymmetry": 0.17, "isotope": "23Na", "quadrupole_coupling_size_MHz": 0.698, "highest_NQR_line_MHz": 0.35}, "Na3": {"Vzz_1e21_V_per_m2": 0.32, "asymmetry": 0.89, "isotope": "23Na", "quadrupole_coupling_size_MHz": 0.793, "highest_NQR_line_MHz": 0.446}, "Cu": {"Vzz_1e21_V_per_m2": 1.32, "asymmetry": 0.99, "isotope": "63Cu", "quadrupole_coupling_size_MHz": 7.01, "highest_NQR_line_MHz": 4.04}, "Sb1": {"Vzz_1e21_V_per_m2": 24.3, "asymmetry": 0.05, "isotope": "121Sb", "quadrupole_coupling_size_MHz": 319, "highest_NQR_line_MHz": 95.8}, "Sb2": {"Vzz_1e21_V_per_m2": -29.0, "asymmetry": 0.82, "isotope": "121Sb", "quadrupole_coupling_size_MHz": 381, "highest_NQR_line_MHz": 104}, "Sb3": {"Vzz_1e21_V_per_m2": 36.1, "asymmetry": 0.09, "isotope": "121Sb", "quadrupole_coupling_size_MHz": 474, "highest_NQR_line_MHz": 142}}}, "ground_state": {"method": "r²SCAN+rVV10", "program": "dft", "energy_above_hull_meV_per_atom": 28, "magnetic_order": "none"}, "notes_on_the_results": {"notes": ["By Löwdin's projections, Cu's d orbitals hold 9.79 electrons, and dxy + dx²−y² − (dxz + dyz)/2 − dz² is 0.00, with z along the axis of Vzz. These counts move charge from anions to cations, so they compare only between sites with like neighbours, and to about 0.03 electron. A positive imbalance makes Vzz more positive, but uneven p orbitals, which aren't counted, often outweigh it.", "At Na1, Na2, Na3, Sb1, Sb2 and Sb3, a coarser mesh of k-points may change the gradient by up to a quarter, or by 0.04 × 10²¹ V/m² where it is small.", "Where the asymmetry is near 1, Vzz's sign and axis say little."]}, "run_times": {"this_property": ["r²SCAN+rVV10 single point with electric field gradients, 2 runs (14 atoms): 42 s (288 k-points) and 51 s (576 k-points) on 16 vCPUs (Intel Xeon).", "r²SCAN+rVV10 single point (14 atoms, 288 k-points): 49 s on 16 vCPUs (Intel Xeon).", "Together these used 38 vCPU-minutes."]}}